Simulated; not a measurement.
{"formula": "CsAgGeF6", "space_group": "P312", "property": "spin–orbit splittings at the band edges", "method": {"name": "r²SCAN with spin–orbit coupling", "program": "dft", "known_error": "In our tests on 11 semiconductors with no atom heavier than tellurium, r²SCAN's split-off energies were typically 5% under the measured ones (in Carrier and Wei, arXiv:cond-mat/0403409), while its gaps are usually too narrow, and its spin splittings have had only one test against measurement (Sakano et al., arXiv:1205.3005)."}, "notes": ["The bands, and so the gap, were made self-consistent with spin–orbit coupling, with no atom moved.", "Coordinates of k are in the reciprocal axes of the conventional cell.", "The remaining notes are on the crystal's structure and ground state.", "r²SCAN puts Cu's and Ag's filled d levels too high, so such a compound's gap is typically 1 to 2 eV too narrow, and can close."], "values": {"r²SCAN_gap_without_the_coupling_eV": 3.58, "r²SCAN_gap_with_the_coupling_eV": 3.46, "valence_top_at": "near k = (0, 0, 0.33)", "conduction_bottom_at": "Γ", "valence_spin_splitting_meV": 4, "valence_spin_splitting_coefficient_α_eV_Å": "under 0.05", "conduction_spin_splitting_meV": 0, "conduction_spin_splitting_coefficient_α_eV_Å": "under 0.05"}, "structure": {"cell": {"a": 5.898, "c": 5.989}, "sites": [["Cs", "1a", 0, 0, 0], ["Ag", "1d", "1/3", "2/3", 0.5], ["Ge", "1f", "2/3", "1/3", 0.5], ["F", "6l", 0.4197, 0.0793, 0.6738]], "relaxed_in": "r²SCAN", "starting_structure": "a calculated one from the Alexandria database"}, "ground_state": {"method": "r²SCAN", "program": "dft", "energy_above_hull_meV_per_atom": 23, "magnetic_order": "none"}, "notes_on_the_results": {"notes": ["Without the coupling, neither edge is a threefold level that lies clear of the other bands, so no split-off energy is given.", "Spins at the valence edge: the band's two branches lie 3.6 meV apart. The edge lies 0.175 Å⁻¹ from A, where time reversal makes them meet, and 1.5 meV higher than the band there. Near A they have no splitting that is linear in k, or one with a coefficient under 0.05 eV Å. The fit gives about 0.012, which is too small to be resolved here.", "Spins at the conduction edge: the band's two branches lie within 1 meV of each other. Near Γ they have no splitting that is linear in k, or one with a coefficient under 0.05 eV Å."]}, "run_times": {"this_property": ["r²SCAN+SOC single point with band energies (9 atoms, 4×4×4 k-mesh, with a search for the band edges over many further k-points): 24 s on 16 vCPUs (Intel Xeon)."]}}